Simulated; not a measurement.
{"formula": "RhSbS3", "space_group": "Pnma", "property": "point defect", "of": {"defect": "F on S's site", "site": ["S", "4c", 0.1745, 0.25, 0.4948]}, "method": {"name": "r²SCAN supercell at one k-point, searched from several starting structures in PBEsol, corrected for its size, and set against HSE06's band edges", "program": "VASP 6.6.1, with our DFT code for the band edges and the permittivity, and pydefect 0.10.1 for the correction"}, "notes": ["F₂ is taken as no richer than at 1000 K and 1 bar, and all else is at 0 K.", "Only the nearest neighbours are listed, so longer bonds may be left out."], "caution": "Some of these results are doubtful; see the notes after them.", "values": {"host_band_gap_eV": 1.24, "stable_charges": [1, -1, -2], "transition_levels": [{"charges": "+1/-1", "above_valence_band_eV": 0.87, "below_conduction_band_eV": 0.37}, {"charges": "-1/-2", "above_valence_band_eV": 0.98, "below_conduction_band_eV": 0.26}], "formation_energy_with_fermi_level_at_valence_band_top_eV": {"+1": 0.62, "0": 1.77, "-1": 2.35, "-2": 3.33}, "formation_energy_with_fermi_level_in_mid_gap_eV": 1.24, "growth_for_these_energies": {"favours_the_defect": "most", "chemical_potentials_from_elements_at_0_K_eV": {"F": -3.13, "S": -0.23}, "in_equilibrium_with": ["the phases into which the crystal would decompose, in its place", "solid RhSbS₄ from Alexandria", "solid RhSbS from the Materials Project", "solid SbF₃ from the Materials Project", "solid RhS₂ (structure by analogy)"]}, "unpaired_electrons": {"+1": 0, "-1": 0, "-2": 1}, "capture_of_a_carrier": {"charge_before": 0, "captures": "electron", "zero_phonon_line_eV": 0.66, "relaxation_energy_eV": 0.51, "mean_phonon_energy_meV": null, "huang_rhys_factor": null, "classical_barrier_to_nonradiative_capture_eV": null, "emission_peak_if_radiative_eV": null, "emission_width_at_300_K_eV": null}}, "structure": {"cell": {"a": 8.754, "b": 3.666, "c": 12.498}, "sites": [["Rh", "4c", 0.1637, 0.25, 0.048], ["Sb", "4c", 0.0108, 0.25, 0.6697], ["S", "4c", 0.1745, 0.25, 0.4948], ["S", "4c", 0.2989, 0.25, 0.2109], ["S", "4c", 0.4952, 0.25, 0.6014]], "relaxed_in": "r²SCAN", "starting_structure": "a calculated one from the Alexandria database"}, "ground_state": {"method": "r²SCAN", "program": "our DFT code", "energy_above_hull_meV_per_atom": 12, "magnetic_order": "none"}, "notes_on_the_results": {"notes": ["Charges from +1 to −3 were calculated, in a supercell of 60 atoms whose images lie 9.5 Å apart. There, at one mean-value k-point, away from Γ, VASP relaxed 22 defect structures with PBEsol, and then, with r²SCAN, the best at each charge that the defect held. A relaxation stops, often at its first step in the second functional, once it is predicted to gain under 4 meV more in the first or 8 meV in the second, and that gain is counted. One that runs out of steps may have up to 50 meV left. The size correction (after Kumagai and Oba) uses a static permittivity of 17 to 46 by axis. Of three sites it is on the one that is lowest at a charge of +1, by 0.05 and 0.33 eV in PBEsol. Its other charges were started only there, and on another site its levels may differ.", "Aligned by the mean electrostatic potential, HSE06's valence-band top lies 0.34 eV below r²SCAN's, and its conduction-band bottom 0.14 eV above r²SCAN's, whose gap is 0.76 eV with the supercell's settings. These values leave out spin–orbit coupling, which hardly changes the ground state's gap. Unless it is said below, a deep level stays put while those edges move, so its depth changes by that edge's shift.", "The level (+1/−1) takes more than one electron at once (negative U), and there the charge 0 lies 0.28 eV higher.", "At a charge of +1, it has 2 Rh at 2.32 Å and 1 Sb at 2.46 Å, where S had 2 Rh at 2.41 Å and 1 Sb at 2.61 Å, and lies 0.3 Å off the site. At a charge of −1, it has 3 Sb at 2.28 to 2.48 Å, where S had 2 Rh at 2.41 Å and 1 Sb at 2.61 Å (of which 2 Rh are now 3.43 Å away), and lies 1.4 Å off the site, and one Sb atom has moved 1.2 Å towards the defect's site. At a charge of −2, with one unpaired electron and 52% of the atoms' spin on two Rh, it has 3 Sb at 2.28 to 2.39 Å, where S had 2 Rh at 2.41 Å and 1 Sb at 2.61 Å (of which 2 Rh are now 3.47 Å away), and lies 1.5 Å off the site, and one Sb atom has moved 1.4 Å towards the defect's site.", "These energies put the crystal 12 meV per atom above its competing phases of other formulas, which is within the functional's error, so it is taken as level with them, which narrows the chemical potentials' range or fixes them.", "At a charge of 0 the defect can capture an electron from the conduction-band bottom, which frees 0.66 eV. The atoms then rearrange, by 15.0 amu^½ Å in mass-weighted distance, and give 0.51 eV to phonons, so the emission peaks at 0.14 eV. Of that relaxation, 0.02 eV is the correction for the cell's size, mostly for the ions' polarisation beyond it. The motion and its forces are only those within the cell. An atom moves by 1.5 Å or more, so that distance is too long if a like site lies nearer. By the forces that set off that motion, the phonons' mean energy is 10 meV, and so the Huang–Rhys factor is 54. That makes the band 0.17 eV wide at half its height in the cold, and 0.39 eV at 300 K. The two states' parabolas cross 0.01 eV up, which is the classical barrier to capture without light. Any error in HSE06's gap passes into these energies. This capture is at the level (0/−1), 0.59 eV above the valence-band top and 0.66 eV below the conduction-band bottom. That isn't among the levels above, since the state at a charge of 0 misses being stable by 0.28 eV where it comes nearest. In that state, with one unpaired electron and 42% of the atoms' spin on two Rh, it has 1 Sb at 2.28 Å and 2 Rh at 2.37 to 2.45 Å, where S had 2 Rh at 2.41 Å and 1 Sb at 2.61 Å, and lies 0.4 Å off the site. One pair of parabolas doesn't describe so long a move, so the phonons' energy, the Huang–Rhys factor and the barrier can't be trusted. By these energies so much of what the capture frees goes to phonons that it would hardly give light, so its peak and width are only for information. In our tests in GaN, this method's emission peaks were 0.15 to 0.9 eV too low.", "That near the conduction-band bottom, and at so high a charge, (−1/−2) may not lie in the gap at all, given the error of the correction for the cell's size.", "With the Fermi level at the valence-band top, the formation energy is 5.92 eV at a charge of −3. By these runs that charge is never stable, and in a larger cell the defect may not keep it.", "The remaining notes are on the crystal's structure and ground state.", "Without spin–orbit coupling, a narrow gap in r²SCAN of a compound of Sb, Te, Hg or Tl can be too wide as well as too narrow."], "on_the_method": {"known_error": "Twenty donors' levels were 0.15 eV from measured ones on average, but the seven deeper than 0.1 eV were 0.4 off and the worst 1.4; formation energies were 0.5 eV off for Schottky and Frenkel pairs, nearly all in halides, and a like calculation of neutral oxygen vacancies was 0.8 eV off."}}, "run_times": {"this_property": ["Our DFT code, r²SCAN single point (20 atoms, 30 k-points): 11 s on 4 vCPUs (Intel Xeon).", "Our DFT code, HSE06 single point with band energies (20 atoms, 48 k-points, bands at 6 k-points): 90 s on 32 vCPUs (AMD EPYC).", "Our DFT code, HSE06 single point (20 atoms, 48 k-points): 70 s on 32 vCPUs (AMD EPYC).", "Our DFT code, r²SCAN single point with band energies (20 atoms, 48 k-points, bands at 4 k-points): 37 s on 4 vCPUs (Intel Xeon).", "Our DFT code, r²SCAN DFPT Γ-point phonons, permittivity and Born charges with their ground state (20 atoms, 60 k-points, further k-points of its own for the field's response): 1.9 min on 16 vCPUs (AMD EPYC).", "pydefect, finite-size charge corrections, 25 runs: 2 to 4 s each on 4 vCPUs, summing to 58 s.", "Its runs, timed or not, include those on the perfect crystal, and any on an element, but not those behind its hull of competing phases."]}}